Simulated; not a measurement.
{"formula": "CsCeP2S6", "space_group": "P2_1/c", "property": "magnetic ground state among collinear orders", "method": {"name": "r²SCAN+rVV10", "program": "dft", "known_error": "On compounds of Ce, Yb and the actinides in our tests, it told rightly whether a magnet has a net moment or is an antiferromagnet in 29 of 41, and gave moments to 30 of 43 that have no magnetic order. Its competing phases and elements may have used any of our builds. Put on one zero, their energies agreed within 0.13 meV per atom in nine of ten, but about one magnetic run in fifty ended in another state."}, "notes": ["The moments are spins alone, and a site's is that within a sphere whose radius is about 0.4 of its atom's shortest bond.", "One compound that might be among its lowest competing phases, Cs₃Ce₅P₆S₂₄ (structure by analogy, space group Cc, with 76 atoms in its primitive cell), went uncalculated, so the energy above the hull may be too low.", "r²SCAN leaves the 4f electron of trivalent Ce at the Fermi level, which can make an insulator a metal. A partly filled 4f shell has several states in r²SCAN, and a calculation can end in one that is up to 0.1 eV per atom above the lowest.", "The moment on Ce is the spin alone, without the orbital moment, which opposes the spin and is usually larger."], "caution": "Some of these results are doubtful; see the notes after them.", "values": {"magnetic_order": "ferrimagnetic", "kind_of_order_is_decided_in_this_method": false, "net_moment_μB_per_formula_unit": 0.5, "magnetisation_T": 0.022, "site_moments_μB": {"Ce": [0.99, -1.0]}, "list_of_orders": [{"order": "spins opposed in none of the Ce–Ce pairs at 5.01 Å, half at 5.52 Å, half at 6.15 Å and none at 8.88 Å", "energy_meV_per_magnetic_atom": -4.4}, {"order": "spins opposed in none of the Ce–Ce pairs at 5.01 Å, half at 5.52 Å, half at 6.15 Å and all at 8.88 Å", "energy_meV_per_magnetic_atom": -4.3}, {"order": "spins opposed in all of the Ce–Ce pairs at 5.01 Å, half at 5.52 Å, half at 6.15 Å and all at 8.88 Å", "energy_meV_per_magnetic_atom": -4.2}, {"order": "spins opposed in all of the Ce–Ce pairs at 5.01 Å, half at 5.52 Å, half at 6.15 Å and none at 8.88 Å", "energy_meV_per_magnetic_atom": -4.1}, {"order": "spins opposed in none of the Ce–Ce pairs at 5.01 Å, all at 5.52 Å, all at 6.15 Å and none at 8.88 Å", "energy_meV_per_magnetic_atom": -3.3}, {"order": "the ground state's order (spins opposed in half of the Ce–Ce pairs at 5.01 Å, half at 5.52 Å, half at 6.15 Å and half at 8.88 Å)", "energy_meV_per_magnetic_atom": -2.9}, {"order": "parallel spins", "energy_meV_per_magnetic_atom": 0}]}, "structure": {"cell": {"a": 12.64, "b": 7.486, "c": 11.47, "beta": 107.29}, "sites": [["Cs", "4e", 0.1097, 0.065, 0.363], ["Ce", "4e", 0.362, 0.602, 0.6037], ["P", "4e", 0.2307, 0.6268, 0.2863], ["P", "4e", 0.3382, 0.0966, 0.7618], ["S", "4e", 0.1402, 0.5318, 0.389], ["S", "4e", 0.1534, 0.7231, 0.1182], ["S", "4e", 0.2414, 0.2212, 0.1505], ["S", "4e", 0.3416, 0.6891, 0.8773], ["S", "4e", 0.414, 0.1858, 0.9335], ["S", "4e", 0.4495, 0.5253, 0.1899]], "relaxed_in": "r²SCAN+rVV10", "starting_structure": "a measured one from the Crystallography Open Database"}, "ground_state": {"method": "r²SCAN+rVV10", "program": "dft", "energy_above_hull_meV_per_atom": 0}, "notes_on_the_results": {"notes": ["By their coarse meshes of k-points, the list's energies can be several meV off.", "The magnetic order is undecided, since the lowest states are too close to rank with confidence. One of them has opposed spins and no net moment, and the values are for another. Spins are opposed in half of the Ce–Ce pairs at 5.01 Å and in half at 5.52 Å. The pairs that S bridges at over 140° are Ce–S–Ce at 6.15 Å (158°), half opposed.", "No state is clearly lower than this one, of those found from 14 collinear starts. The list's distances and energies, per Ce, are from rougher runs with fewer k-points, on the structure relaxed from parallel spins. With the full k-points, and relaxed only where that promised a gain, this state lies 1.7 meV per Ce below parallel spins. Relaxing this order promised next to no gain, so its structure is the one to which the parallel start relaxed. The list leaves out further states, from −1.7 up.", "Beside the open 4f shell of trivalent Ce, the gap in r²SCAN+rVV10 usually opens at the 4f levels, and one of this size was typically a third of HSE06's in our tests."]}}